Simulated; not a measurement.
{"formula": "Cs4SnBr6", "space_group": "R-3c", "property": "band gap", "method": {"name": "HSE06, without phonons or spin–orbit coupling, but for the values that name the coupling", "program": "dft", "known_error": "In our tests on ten ionic halides to which it gave 4 to 6 eV, HSE06 was 1.1 to 2.6 eV narrower than the measured band gap."}, "notes": ["The change that spin–orbit coupling makes to the gap is from HSE06 made self-consistent with it.", "Coordinates of k are in the reciprocal axes of the conventional cell."], "values": {"band_gap_eV": 4.07, "gap_type": "indirect", "valence_top_at": "zone-boundary point k = (0, 0, 1.5)", "conduction_bottom_at": "Γ", "least_direct_gap_eV": 4.11, "least_direct_gap_at": "Γ", "band_gap_with_spin_orbit_eV": 3.99, "gap_type_with_spin_orbit": "direct, or nearly so", "least_direct_gap_with_spin_orbit_eV": 3.99}, "structure": {"cell": {"a": 13.548, "c": 17.217}, "sites": [["Cs", "6a", 0, 0, 0.25], ["Cs", "18e", 0.3761, 0, 0.25], ["Sn", "6b", 0, 0, 0], ["Br", "36f", 0.0288, 0.193, 0.3992]], "relaxed_in": "r²SCAN+rVV10", "starting_structure": "a calculated one from the Materials Cloud three-dimensional crystals database, as copied in the data set Massive Atomic Diversity"}, "ground_state": {"method": "r²SCAN+rVV10", "program": "dft", "energy_above_hull_meV_per_atom": 0, "band_gap_eV": 3.55, "band_gap_with_spin_orbit_eV": 3.47, "magnetic_order": "none"}, "run_times": {"this_property": ["HSE06 single point (22 atoms, 2×2×2 k-mesh): 16 s on 32 vCPUs (AMD EPYC).", "HSE06 single point with band energies (22 atoms, 4 k-points, bands at 2 k-points): 25 s on 16 vCPUs (AMD EPYC).", "HSE06+SOC single point with band energies (22 atoms, 4 k-points, bands at 2 k-points): 1.8 min on 32 vCPUs (AMD EPYC).", "Together these used 73 vCPU-minutes."]}}